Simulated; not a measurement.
{"formula": "Ca3Y", "space_group": "R-3m", "property": "magnetic ground state among collinear orders", "method": {"name": "r²SCAN", "program": "dft", "known_error": "On metals with no moment on V to Ni or in an f shell in our tests, it told rightly whether a magnet has a net moment or is an antiferromagnet in 4 of 7, gave moments to 7 of 18 that have no magnetic order, and made weak magnets' moments several times too large. Its competing phases and elements may have used any of our builds. Put on one zero, their energies agreed within 0.13 meV per atom in nine of ten, but about one magnetic run in fifty ended in another state."}, "notes": ["The moments are spins alone, and a site's is that within a sphere whose radius is about 0.4 of its atom's shortest bond.", "A label such as Ca2 counts that element's sites, in the structure's order.", "r²SCAN can give a metal moments that are too large, or that the real one lacks, and can choose the wrong order."], "caution": "Some of these results are doubtful; see the notes after them.", "structure": {"cell": {"a": 3.821, "c": 38.22}, "sites": [["Ca", "3a", 0, 0, 0], ["Ca", "6c", 0, 0, 0.2467], ["Y", "3b", 0, 0, 0.5]], "relaxed_in": "r²SCAN", "starting_structure": "a calculated one from the Alexandria database"}, "values": {"magnetic_order": "antiferromagnetic", "kind_of_order_is_decided_in_this_method": true, "net_moment_μB_per_formula_unit": 0.0, "site_moments_μB": {"Ca2": [0.06, -0.06], "Y": [0.48, -0.48]}, "list_of_orders": [{"order": "the ground state's order (spins opposed in none of the Y–Y pairs at 3.81 Å, none at 6.60 Å and all at 12.94 Å)", "energy_meV_per_magnetic_atom": -35}, {"order": "parallel spins", "energy_meV_per_magnetic_atom": 0}, {"order": "spins opposed in 2/3 of the Y–Y pairs at 3.81 Å, 1/3 at 6.60 Å and 1/3 at 12.94 Å (0.4 μB on Y)", "energy_meV_per_magnetic_atom": 17.3}, {"order": "spins opposed in 2/3 of the Y–Y pairs at 3.81 Å, 2/3 at 6.60 Å and 2/3 at 12.94 Å (0.3 μB on Y)", "energy_meV_per_magnetic_atom": 36}]}, "ground_state": {"method": "r²SCAN", "program": "dft", "energy_above_hull_meV_per_atom": 65}, "notes_on_the_results": {"notes": ["By their coarse meshes of k-points, the list's energies can be several meV off.", "Another structure of this formula, one from Alexandria in space group P4/nmm, lies 29 meV per atom below the crystal.", "Spins are parallel out to 11.46 Å, and opposed in all of the Y–Y pairs at 12.93 Å and in none at 13.24 Å. The spins form alternating (001) layers, 12.7 Å apart.", "This is the lowest state found from six collinear starts. The list's distances and energies, per Y, are from rougher runs with fewer k-points, on the structure relaxed from parallel spins. With the two compared states relaxed and with the full k-points, this state lies 34 meV per Y below parallel spins. The list leaves out further states, from +37 up."]}}